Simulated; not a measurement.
{"formula": "YAlO3", "space_group": "Pnma", "property": "relaxed structure and ground state", "method": {"name": "MS2", "program": "VASP 6.6.1", "in_general": "The crystal is relaxed with density functional theory in VASP, a plane-wave PAW code, using MS2, a meta-GGA functional, with spin. DFT starts from a learned potential's guess (PET-MAD or PET-OMat) where that lies near the starting structure, and from the starting structure too where the guess goes far. A few collinear magnetic orders are tried wherever a moment survives, and the relaxation keeps the starting symmetry unless such an order lowers it. All this is at 0 K, for perfectly ordered crystals, without zero-point energy, spin–orbit coupling, a Hubbard U or long-range dispersion forces. VASP gives the energies, forces and stresses, and our own optimiser moves the atoms and the cell, with the stress corrected for the finite cutoff. In our tests, runs on one structure settled in states up to 0.17 eV per atom apart, and volumes were up to 8% too small."}, "values": {"volume_Å3_per_atom": 10.13, "density_g_per_cm3": 5.37, "formation_energy_eV_per_atom": -3.465, "band_gap_eV": 6.04, "least_direct_gap_eV": 6.06, "magnetic_order": "none"}, "structure": {"cell": {"a": 5.314, "b": 7.373, "c": 5.174}, "sites": [["Y", "4c", 0.0518, 0.25, 0.488], ["Al", "4a", 0, 0, 0], ["O", "4c", 0.4788, 0.25, 0.5839], ["O", "8d", 0.2068, 0.5442, 0.7066]], "relaxed_in": "MS2", "starting_structure": "a calculated one from the Materials Project", "before_relaxation": {"space_group": "Pnma", "cell": {"a": 5.317, "b": 7.372, "c": 5.176}, "sites": [["Y", "4c", 0.0523, 0.25, 0.4881], ["Al", "4a", 0, 0, 0], ["O", "4c", 0.4787, 0.25, 0.5832], ["O", "8d", 0.2066, 0.5439, 0.7063]]}}, "notes_on_the_results": {"notes": ["Relaxed YAlO₃: space group Pnma, 20 atoms in the primitive cell, 10.13 Å³ per atom, 5.37 g/cm³", "Neighbours: Y has 8 O at 2.25 to 2.58 Å [1 more O at 2.98 Å]. Al has 6 O (4 at 1.90 and 2 at 1.92 Å) [AlO₆ octahedron]. O1 has 2 Al at 1.90 Å (153° apart) and 2 Y at 2.25 and 2.32 Å. O2 has 2 Al at 1.90 and 1.92 Å (152° apart) and 3 Y (1 at 2.28, 1 at 2.46 and 1 at 2.58 Å). The shortest Y–Al distance is 3.01 Å, Y–Y 3.62 Å and Al–Al 3.69 Å.", "Formation energy: −3.465 eV per atom, from hcp Y (space group P6_3/mmc, ferromagnetic in MS2, unlike the real metal), fcc Al (space group Fm-3m) and O₂ molecules.", "Magnetism: no moments survive from a start with parallel spins.", "Band gap (MS2): 6.04 eV, indirect, from Γ to a point near k = (0, 0, 0.13). At their nearest, the two edges' k-points lie 0.16 Å⁻¹ apart. The least direct gap is 6.06 eV, at Γ. Here k is in the reciprocal axes of the conventional cell."]}, "run_times": {"this_calculation": ["VASP, MS2 single point, 2 runs (20 atoms): 3.7 min (24 k-points, spin-polarised, light settings) and 6.2 min (96 k-points) on 4 vCPUs.", "The learned potential PET-OMat, finite-difference Hessian to precondition DFT's relaxation (20 atoms): 14 s on 4 vCPUs (Intel Xeon).", "VASP, MS2 relaxation (20 atoms, 24 k-points, 3 steps): 2.5 min on 16 vCPUs (AMD EPYC).", "VASP, MS2 single point with band energies (20 atoms, 54 k-points, bands at 92 k-points): 5.2 min on 16 vCPUs (AMD EPYC).", "Together these used 2.7 vCPU-hours."]}}